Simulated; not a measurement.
{"step": "CH3CH(CH3)NC(CH3)(O)NCH(CH3)CH3* → CH3CH(CH3)NC(CH3)(O)NC(CH3)CH3* + H*", "face": "Co(0001)", "about": "Part of a network of reactions for the thermal atomic layer deposition of Co on itself. The slab was cut from the crystal at rev-vdW-DF2's lattice (a = 2.478, c = 4.003 Å), and is 6.0 Å thick, with its lowest 50% of atoms held. It's a magnet in rev-vdW-DF2, with up to 1.7 μB on an atom, and the learned potentials that proposed its structures take no spin. In rev-vdW-DF2's tests of this slab with Cl, CO and an adatom, a finer k-mesh than the energies' moved an energy of adsorption by up to 0.02 eV (1.2%), a wider cell (where the site was the same) by 0.01 eV (0.7%), and more held layers by 0.02 eV (0.9%), where the percentages are of those energies' mean size. r²SCAN+rVV10 makes the clean slab a stronger magnet than rev-vdW-DF2 does (1.80 μB an atom against 1.67), and can stand apart on it: counted from CH₄ and H₂, it puts a C atom 0.67 eV higher, against at most 0.13 on the pure metals without spin.", "method": "Plane-wave PAW DFT in our DFT code. rev-vdW-DF2 made the structures and vibrations, from starts that learned potentials proposed, and r²SCAN+rVV10, optB88-vdW and RPBE are single points on those structures. optB88-vdW is close kin to rev-vdW-DF2, so their agreement shows little, and RPBE has no dispersion, so it binds large fragments too weakly. A star marks what is adsorbed. Each fragment is alone in its cell on a clean face, where a film that grows is crowded and rough. Energies are electronic, with no zero-point energy unless they say so. The slab is Co100, with its lowest 50 atoms held, in a cell of 1.33 nm² by 22.5 Å, with a dipole correction. Its k-mesh is 2×2 shifted for structures and 2×2 shifted for energies, which are extrapolated from a Gaussian smearing of 0.2 eV. Each energy had a search for lower electronic states. rev-vdW-DF2's also tested for a magnet, and the other methods have spin only where it found one. Wavenumbers are with the slab held still, so by the reduced mass the stretch of a bond to one of its atoms is too low, by up to about half where that atom is much the lighter. Reactants and products are each at their lowest found, and apart, from runs that aren't among those timed here. Atoms count as bonded within 1.22 times the sum of their covalent radii plus 0.1 Å, and hollows of different stacking aren't told apart.", "search": "The learned potential PET-MAD began 18 scans and 40 guesses with the bonds half made, and refined the lowest, which it also tried at 24 other places. Another learned potential climbed from 32 copies of the lowest tops. DFT tried 4 of the lowest paths, and a lower one may exist. Moves between sites and conformers are taken to be faster than the step. One calculator jumped between all these structures, which is the likely cause of any warning on its trajectory's energy.", "known_errors": ["Against 15 barriers of small molecules on Ru, Rh, Ir and NiAl, derived from measurements (three are those of functionals that match molecular beams, one of them RPBE), the mean absolute error was 0.41 eV (46% of the mean size) in rev-vdW-DF2, 0.50 (55%) in r²SCAN+rVV10, 0.35 (39%) in optB88-vdW and 0.16 (18%) in RPBE. On average rev-vdW-DF2 put the 7 from the gas 0.56 eV (77%) too low, the 5 splittings on the surface 0.29 eV (31%) too low and the 3 recombinations 0.28 eV (22%) too high. In rev-vdW-DF2, 29 differences between them of over 0.2 eV (0.87 on average) were 58% off, and 86% had the right sign. So rev-vdW-DF2 missed our pass mark (0.2 eV and 25%, with differences under 50% off and 85% right in sign). RPBE met it. Trends between faces are barely tested. No measured case had a halogen, a precursor or a large ligand, or was on Mo or a silicide.", "A random 162 steps were searched again on PET-MAD alone, about three times as hard and from another seed. In rev-vdW-DF2 its top was over 0.1 eV lower (about 14% of a typical barrier) in 24, and that much higher in 11. Only 10 of the lower ones were converged saddles that lead to the products, and those were at most 0.5 eV lower.", "As a test of the program alone, VASP made r²SCAN+rVV10 single points on the same structures for 1099 steps of smaller fragments without spin. Its barriers differed from our DFT code's by a mean 0.004 eV (0.6% of their mean size), and by at most 0.03."], "outcome": "The top is a saddle that was converged on DFT's forces, with a negative curvature along its mode. DFT relaxations from its two sides gave the structures before and after it. Those could stop at 0.05 eV/Å, so either may be a shelf and no true minimum.", "top_above_the_reactants_eV": {"rev-vdW-DF2": 0.46, "r²SCAN+rVV10": 0.48, "optB88-vdW": 0.53, "RPBE": 0.76, "range": "0.30 eV, 54% of their mean size (0.07 eV without RPBE)"}, "reaction_energy_eV": {"rev-vdW-DF2": -0.26, "r²SCAN+rVV10": -0.06, "optB88-vdW": -0.3, "RPBE": -0.51, "range": "0.45 eV, 159% of their mean size (0.24 eV without RPBE)", "signs": "agree"}, "rates": {"about": "By transition-state theory, at kT/h over the highest in free energy of the top and the two sides, with no tunnelling, diffusion or count of equivalent paths. Where two fragments meet, a constant is per site, and is to be multiplied by both coverages. The adsorbate's atoms vibrate harmonically on a rigid slab, with imaginary modes and those under 50 cm⁻¹ raised to that, which understates the entropy of what is loosely bound.", "°C": [200, 300, 400], "forward": {"rev-vdW-DF2_zero_point_change_to_the_top_eV": -0.17, "rev-vdW-DF2_prefactor_over_the_top_at_300_°C_per_s": "2.7e+12", "log10_rate_constant_per_s": {"rev-vdW-DF2": [9.3, 9.9, 10.3], "r²SCAN+rVV10": [9.0, 9.7, 10.1], "optB88-vdW": [8.6, 9.3, 9.8], "RPBE": [6.1, 7.3, 8.1], "range": [3.2, 2.6, 2.2], "range_without_RPBE": [0.7, 0.6, 0.5]}}, "backward": {"rev-vdW-DF2_zero_point_change_to_the_top_eV": -0.05, "rev-vdW-DF2_prefactor_over_the_top_at_300_°C_per_s": "5.2e+11", "log10_rate_constant_per_s": {"rev-vdW-DF2": [4.6, 5.9, 6.8], "r²SCAN+rVV10": [6.5, 7.4, 8.1], "optB88-vdW": [3.5, 4.9, 6.0], "RPBE": [-1.2, 1.1, 2.7], "range": [7.7, 6.3, 5.4], "range_without_RPBE": [3.0, 2.5, 2.1]}}}, "in_rev-vdW-DF2": {"apart": {"CH3CH(CH3)NC(CH3)(O)NCH(CH3)CH3*": "N to 2 Co (×2); O to 3 Co", "CH3CH(CH3)NC(CH3)(O)NC(CH3)CH3*": "O to 2 Co; N to 2 Co", "H*": "H to 3 Co"}, "along_the_path": {"before": {"eV_against_the_top_on_the_structures_mesh": -0.25, "parting_C19–H20_Å": 1.11, "bonded": "N to 2 Co (×2); O to 3 Co"}, "top": {"eV_against_the_top_on_the_structures_mesh": 0.0, "parting_C19–H20_Å": 1.46, "bonded": "N to 2 Co (×2); O to 3 Co; C to 1 Co; H to 1 Co"}, "after": {"eV_against_the_top_on_the_structures_mesh": -0.49, "parting_C19–H20_Å": 2.33, "bonded": "N to 2 Co (×2); O to 3 Co; C to 1 Co; H to 3 Co"}}, "at_the_top": {"bonds_to_the_slab_Å": {"N11–Co(s)": [2.13, 2.16], "O17–Co(s)": [2.01, 2.03, 2.04], "N18–Co(s)": [2.01, 2.14], "C19–Co(s)": [2.15], "H20–Co(s)": [1.6]}, "own_bonds_Å": {"C1–C5": 1.52, "C5–C7": 1.54, "C5–N11": 1.5, "N11–C12": 1.5, "C12–C13": 1.53, "C12–O17": 1.46, "C12–N18": 1.53, "N18–C19": 1.43, "C19–C21": 1.52, "C19–C25": 1.52}, "bader_charge_e": -1.44, "bader_charges_e": {"C1": 0.0, "C5": 0.33, "C7": 0.01, "N11": -0.98, "C12": 0.91, "C13": 0.04, "O17": -1.04, "N18": -1.0, "C19": 0.28, "C21": 0.01, "C25": 0.02}, "work_function_eV": {"clean": 5.22, "with_it": 4.03}, "d_band_centre_of_the_bonded_atoms_when_clean_eV": -1.39, "moment_of_the_cell_μB": {"clean": 165.6, "with_it": 165.6}, "largest_move_of_a_slab_atom_Å": 0.26, "wavenumbers_cm-1": "778i 73 93 107 120 132 147 171 197 210 227 232 251 267 275 277 299 320 333 356 361 399 435 460 472 490 540 587 618 625 682 710 754 820 841 886 906 910 938 971 991 1028 1049 1060 1070 1093 1114 1148 1167 1193 1279 1310 1325 1338 1346 1353 1358 1390 1403 1411 1416 1424 1430 1432 1436 1441 1449 1676 2750 2884 2902 2936 2942 2953 2955 2975 2980 2997 3002 3007 3020 3049 3064 3069", "structure_Å": "C1 0.00 0.00 2.86; H2 1.08 0.03 2.65; H3 -0.51 -0.61 2.08; H4 -0.15 -0.56 3.80; C5 -0.62 1.38 2.97; H6 -0.14 1.86 3.84; C7 -2.12 1.24 3.28; H8 -2.27 0.80 4.28; H9 -2.60 0.58 2.54; H10 -2.65 2.21 3.24; N11 -0.34 2.25 1.78; C12 -0.32 3.71 2.11; C13 -0.59 4.17 3.55; H14 0.16 3.82 4.27; H15 -0.57 5.27 3.53; H16 -1.58 3.85 3.87; O17 -1.37 4.37 1.34; N18 0.96 4.41 1.63; C19 2.20 4.15 2.30; H20 3.28 3.91 1.35; C21 2.82 5.39 2.93; H22 2.27 5.62 3.86; H23 3.88 5.22 3.18; H24 2.75 6.26 2.27; C25 2.41 2.92 3.17; H26 2.00 3.07 4.18; H27 3.49 2.75 3.28; H28 1.97 2.02 2.73; Co(s) -1.50 1.64 0.11; Co(s) 0.91 1.63 0.14; Co(s) -2.79 3.75 0.06; Co(s) -0.26 3.78 -0.26; Co(s) -1.52 5.97 0.08; Co(s) 2.20 3.79 0.17; Co(s) 0.97 5.94 0.14"}}, "notes": ["Whatever has over nine atoms other than H is in a wider cell than the rest. Each energy is taken against its own cell's clean slab."], "run_times": ["a search for a fragment's poses with the learned potential PET-MAD (128 atoms): 3,333 s on 16 vCPUs (Intel Xeon).", "a search for a step's saddles with the learned potential PET-MAD (128 atoms): 3,322 s on 16 vCPUs (AMD EPYC).", "rev-vdW-DF2 search for a saddle and its ends in our DFT code, with the learned potential PET-MAD choosing the steps, 2 runs (128 atoms): 4,320 to 4,590 s each on 16 vCPUs (AMD EPYC, Intel Xeon).", "rev-vdW-DF2 relaxation of a slab in our DFT code (100 atoms): 225 s on 16 vCPUs (AMD EPYC).", "rev-vdW-DF2 single point on a slab in our DFT code, with a search for lower electronic states, 3 runs (100 to 128 atoms): 259 to 442 s each on 16 vCPUs (AMD EPYC, Intel Xeon).", "r²SCAN+rVV10 single point on a slab in our DFT code, with a search for lower electronic states, 2 runs (100 to 128 atoms): 455 to 2,025 s each on 16 vCPUs (AMD EPYC, Intel Xeon).", "optB88-vdW single point on a slab in our DFT code, with a search for lower electronic states, 2 runs (100 to 128 atoms): 285 to 417 s each on 16 vCPUs (AMD EPYC).", "RPBE single point on a slab in our DFT code, with a search for lower electronic states, 2 runs (100 to 128 atoms): 281 to 359 s each on 16 vCPUs (AMD EPYC).", "searches for saddles and their ends with a learned potential, and not DFT (128 atoms): 19 s on one shared H100.", "rev-vdW-DF2 force constants of an adsorbate by finite differences in our DFT code, 5 runs (128 atoms): 1,977 to 3,324 s each on 16 vCPUs (AMD EPYC, Intel Xeon)."]}